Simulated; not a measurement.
{"formula": "ScGeSbO6", "space_group": "P4_2nm", "property": "self-trapping of a carrier as a small polaron", "of": {"carrier": "electron"}, "method": {"name": "r²SCAN supercell at one k-point, searched from several distortions in PBEsol, with the carrier's self-interaction avoided by taking its energy from an orbital of the distorted, neutral cell and its forces from a run with a twentieth of it, and corrected for the cell's size", "program": "VASP 6.6.1, with our DFT code for the permittivities, and pydefect 0.10.1 for the correction", "known_error": "In 34 cases in oxides and halides, of which only three were free holes, it agreed with measurement on whether a carrier traps itself."}, "notes": ["A starting distortion around a single atom was calculated for Sb and Sc, and for no other element.", "The values leave out spin–orbit coupling.", "The remaining notes are on the crystal's structure and ground state.", "The gap in r²SCAN is typically 20 to 30% too narrow, by our tests."], "structure": {"cell": {"a": 4.631, "c": 9.16}, "sites": [["Sc", "2a", 0, 0, 0], ["Ge", "2a", 0, 0, 0.332], ["Sb", "2a", 0, 0, 0.6668], ["O", "4c", 0.184, 0.184, 0.4934], ["O", "4c", 0.1955, 0.1955, 0.1784], ["O", "4c", 0.2069, 0.2069, 0.8257]], "relaxed_in": "r²SCAN", "starting_structure": "a calculated one from the Alexandria database"}, "values": {"trapping_energy_eV": 0.0}, "ground_state": {"method": "r²SCAN", "program": "our DFT code", "energy_above_hull_meV_per_atom": 48, "magnetic_order": "none"}, "notes_on_the_results": {"notes": ["The supercell has 90 atoms, and its images lie 10.3 Å apart. In that cell, at one mean-value k-point, away from Γ, VASP relaxed two starting distortions with PBEsol, and then with r²SCAN the lowest that stayed localised and the likeliest that didn't. In r²SCAN, at that k-point, the undistorted cell's lowest empty orbital is 52% on O, 26% on Sb and 18% on Ge, counting only what lies within spheres about the atoms, which would miss much of it if it is s-like. The electron's level is the energy of the lowest empty orbital of the distorted, neutral cell.", "A localised electron is only metastable, and costs 0.16 eV more than a free one at the conduction-band bottom. So the trapping energy is given as 0. Its level lies 1.02 eV below that edge, and the distortion costs 1.18 eV.", "31% of its orbital is on one Sb, with 47% in all on six O nearby. The Sb's 6 bonds to O, of 1.99 Å, lengthen by between 0.09 and 0.12 Å.", "These energies already include pydefect's correction for the cell's small size, mostly for the ions' polarisation beyond it. It lowers the electron's energy by 0.32 eV and deepens its level by 0.63 eV, but those parts depend on the supercell, and only the totals belong to the crystal. The correction uses a high-frequency permittivity of 4.1 to 4.5 by axis, and a static permittivity of 12.4 to 14.9 by axis.", "The remaining notes are on the crystal's structure and ground state.", "The crystal lies 48 meV per atom above another structure of this formula, one from our own calculations in space group P321."]}, "run_times": {"this_property": ["Our DFT code, r²SCAN single point (18 atoms, 75 k-points): 6 s on 4 vCPUs (AMD EPYC).", "Our DFT code, r²SCAN DFPT Γ-point phonons, permittivity and Born charges with their ground state (18 atoms, 64 k-points, further k-points of its own for the field's response): 41 s on 16 vCPUs (AMD EPYC).", "pydefect, finite-size charge corrections, 3 runs: 2 to 3 s each on 4 vCPUs, summing to 8 s."]}}